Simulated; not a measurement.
{"series": "H beside an impurity on one Ga site of Al₀.₂₅Ga₀.₇₅N (at Ga118) in a stack of SiO₂ on the polar faces of Al₀.₂₅Ga₀.₇₅N, by the impurity", "what_changes": "the impurity", "about": "These values are gathered from the members' own records, and the series may have further members that aren't given here. A pair of members is compared in the methods that have both. The methods disagree on it if two put it in opposite orders, each by more than any stated margin, and it's otherwise too close to tell if one is within that margin. Signs are counted likewise. A percentage is null where the mean size is within the margin. Agreement between methods doesn't show that they're right.", "quantities": [{"quantity": "the binding energy against the free atoms or radicals, in eV, with the Fermi level at mid-gap in Al₀.₂₅Ga₀.₇₅N", "methods_and_checks": ["Plane-wave PAW DFT, with waves that fade out about a cutoff of 510 eV and end at 561, the one k-point (¼, ¼, ¼) and 0.01 eV of Gaussian smearing. The meta-GGA r²SCAN and the screened hybrid HSE06 each relaxed all the atoms, at a fixed lattice. The learned potential PET-MAD proposed the forms. Each defect is in its lowest held charge, and a group such as OH is whole unless a note says otherwise. A layer's band edges are calculated apart, in the same functional on a k-mesh, and lined up by the potential at its inner atoms. They are the bulk material's, and lack a thin layer's confinement, though a monolayer's are those of the lone sheet. A crystal's have r²SCAN's shift from spin–orbit coupling, which nothing else has, and a glass's lie in the tails of its bands. Against 10 measured activation energies of H₂'s reaction with dangling bonds and of the H's loss, with zero-point terms, HSE06 was 0.35 eV off on average (16% of their size). That missed our marks, but beat predicting no change between like cases. The others' mean misses were: HISS 0.36 eV (17%), r²SCAN 0.39 eV (18%). At the Si and Ge of a channel, its barriers counted from H₂ in the gas were on average 0.33 eV too low (21%), and its energies to free an H atom 0.48 eV too high (18%). Some of the measured barriers count from H₂ dissolved in the oxide, which could move that first error by 0.1 eV (6%) either way. Those are all in Si, SiGe, SiC or SiO₂, and no other material's, passivant's or step's energy was checked. r²SCAN's anharmonic X–H stretches were on average 2.6% from 12 measured ones, some of them on free surfaces. That failed our check, as it did no better between like cases than predicting no change. Against 10 measured levels of dangling bonds at Si and SiC under SiO₂, HSE06 was 0.58 eV off on average (28% of the gap). That failed our check, as it did no better between like cases than predicting no change. On Si its +1/0 levels were on average 0.31 eV too low (28%), and its 0/−1 levels 0.13 eV too high (12%). On SiC those of a C adatom over a second-layer C, which may not be the measured centre, were 2.01 eV too high (62%). On the hollow site, which was tried afterwards, its +1/0 level was 0.43 eV too low (13%), and its 0/−1 level 0.92 eV too high (28%). Against 46 measured levels of main-group defects in bulk crystals, placed in the middle of such stacks' channels, HSE06 gave a value for 43, and was 0.13 eV off on average (7% of the gap). That missed our marks, but beat predicting no change between like cases. Against 24 measured levels of transition metals placed likewise, HSE06 was 0.18 eV off on average (13% of the gap). That passed our check. Against 9 measured levels in insulators, which are less surely assigned, HSE06 gave a value for 7, and was 0.54 eV off on average (8% of the insulator's calculated gap), mostly too low. That missed our marks, but beat predicting no change between like cases. Against 36 measured valence offsets at insulators, HSE06 was 0.73 eV off on average (36% of their size), mostly too low. That missed our marks, but beat predicting no change between like cases. HSE06's isotropic hyperfine couplings were a median of 22% from 9 measured ones. That missed our marks, but beat predicting no change between like cases. For SiO₂ on the polar faces of Al₀.₂₅Ga₀.₇₅N, the HSE06 barrier for holes from Al₀.₂₅Ga₀.₇₅N into amorphous SiO₂, at its (0001) face, is 2.27 eV (70%) under one laboratory's measurement."], "members": [{"member": "Mg", "note": "At mid-gap HSE06 has the charge −1 when bare, and 0 with the passivant.", "HSE06": 3.15, "HISS": 3.23, "r²SCAN": 2.99}, {"member": "Si", "note": "At mid-gap HSE06 has the charge +1 when bare, and +2 with the passivant. With the passivant: In HSE06 these atoms have left their sites in the clean stack, by up to 1.9 Å: in charge 0, Ga149. The energies and levels of such a charge include that rearrangement. With the passivant: In HSE06's charge 0 one of the stack's own H atoms has left its bond (Ga149–H155), which makes another defect. Its energy and levels include that reaction."}]}, {"quantity": "the energy that passivation takes up, in eV, with atoms exchanged with their elements and the Fermi level at mid-gap in Al₀.₂₅Ga₀.₇₅N", "methods_and_checks": ["Plane-wave PAW DFT, with waves that fade out about a cutoff of 510 eV and end at 561, the one k-point (¼, ¼, ¼) and 0.01 eV of Gaussian smearing. The meta-GGA r²SCAN and the screened hybrid HSE06 each relaxed all the atoms, at a fixed lattice. The learned potential PET-MAD proposed the forms. Each defect is in its lowest held charge, and a group such as OH is whole unless a note says otherwise. A layer's band edges are calculated apart, in the same functional on a k-mesh, and lined up by the potential at its inner atoms. They are the bulk material's, and lack a thin layer's confinement, though a monolayer's are those of the lone sheet. A crystal's have r²SCAN's shift from spin–orbit coupling, which nothing else has, and a glass's lie in the tails of its bands. Against 10 measured activation energies of H₂'s reaction with dangling bonds and of the H's loss, with zero-point terms, HSE06 was 0.35 eV off on average (16% of their size). That missed our marks, but beat predicting no change between like cases. The others' mean misses were: HISS 0.36 eV (17%), r²SCAN 0.39 eV (18%). At the Si and Ge of a channel, its barriers counted from H₂ in the gas were on average 0.33 eV too low (21%), and its energies to free an H atom 0.48 eV too high (18%). Some of the measured barriers count from H₂ dissolved in the oxide, which could move that first error by 0.1 eV (6%) either way. Those are all in Si, SiGe, SiC or SiO₂, and no other material's, passivant's or step's energy was checked. r²SCAN's anharmonic X–H stretches were on average 2.6% from 12 measured ones, some of them on free surfaces. That failed our check, as it did no better between like cases than predicting no change. Against 10 measured levels of dangling bonds at Si and SiC under SiO₂, HSE06 was 0.58 eV off on average (28% of the gap). That failed our check, as it did no better between like cases than predicting no change. On Si its +1/0 levels were on average 0.31 eV too low (28%), and its 0/−1 levels 0.13 eV too high (12%). On SiC those of a C adatom over a second-layer C, which may not be the measured centre, were 2.01 eV too high (62%). On the hollow site, which was tried afterwards, its +1/0 level was 0.43 eV too low (13%), and its 0/−1 level 0.92 eV too high (28%). Against 46 measured levels of main-group defects in bulk crystals, placed in the middle of such stacks' channels, HSE06 gave a value for 43, and was 0.13 eV off on average (7% of the gap). That missed our marks, but beat predicting no change between like cases. Against 24 measured levels of transition metals placed likewise, HSE06 was 0.18 eV off on average (13% of the gap). That passed our check. Against 9 measured levels in insulators, which are less surely assigned, HSE06 gave a value for 7, and was 0.54 eV off on average (8% of the insulator's calculated gap), mostly too low. That missed our marks, but beat predicting no change between like cases. Against 36 measured valence offsets at insulators, HSE06 was 0.73 eV off on average (36% of their size), mostly too low. That missed our marks, but beat predicting no change between like cases. HSE06's isotropic hyperfine couplings were a median of 22% from 9 measured ones. That missed our marks, but beat predicting no change between like cases. For SiO₂ on the polar faces of Al₀.₂₅Ga₀.₇₅N, the HSE06 barrier for holes from Al₀.₂₅Ga₀.₇₅N into amorphous SiO₂, at its (0001) face, is 2.27 eV (70%) under one laboratory's measurement."], "members": [{"member": "Mg", "note": "At mid-gap HSE06 has the charge −1 when bare, and 0 with the passivant.", "HSE06": -0.88, "HISS": -0.97, "r²SCAN": -0.66}, {"member": "Si", "note": "At mid-gap HSE06 has the charge +1 when bare, and +2 with the passivant. With the passivant: In HSE06 these atoms have left their sites in the clean stack, by up to 1.9 Å: in charge 0, Ga149. The energies and levels of such a charge include that rearrangement. With the passivant: In HSE06's charge 0 one of the stack's own H atoms has left its bond (Ga149–H155), which makes another defect. Its energy and levels include that reaction."}]}]}